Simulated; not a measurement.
{"material": "amorphous P₀.₈B₀.₂O₁.₆₇N₀.₄₂ on 4H-SiC", "family": "amorphous insulators on GaN and silicon carbide", "design": {"channel": "4H-SiC", "host": "P", "guest": "B", "share": 0.2, "nitrogen": 0.2}, "what": "one periodic stack of amorphous P₀.₈B₀.₂O₁.₆₇N₀.₄₂ and 4H-SiC(0001), with two interfaces", "formula": "B7C120H24N17O67P28Si120", "method": "Quenched from the melt with the learned potential PET-MAD, and partly relaxed in r²SCAN with the channel's inner planes held. The barriers use this stack's line-up, HSE06 edges for the channel, and dielectric-dependent PBE0 edges for the vibrating glass. The channel is two mirrored halves, whose backs are capped with hydrogen and face each other across a gap.", "check_against_measurements": {"summary": "Barriers for holes were compared with 18 photoemission values from three groups, mostly of simple oxides on GaN. A change of insulator within one group's values was 0.63 eV off, against 1.03 eV for predicting no change, but among the metal oxides alone it was hardly better than predicting no change. Barriers for electrons failed the same check (1.6 eV off, no better than no change), and oxynitrides, the interface's own dipole and the other properties are unchecked.", "properties": {"barrier for holes": {"bar": "missed, with an error in a change of 0.63 eV, where 0.5 was allowed and predicting no change gives 1.03", "least_change_taken_as_resolved": "0.65 eV"}}, "failed": {"barrier for electrons": "an error in a change of 1.63 eV, against a bar of 0.50 and 1.60 for predicting no change"}}, "known_limit": "Against 12 measured cases on GaN and SiC, ten of this method's conduction edges were within about 0.8 eV, as often high as low. MgO's was about 3 eV too low, and that of an oxide of Al and Ti 1.5 eV too high. So a change in the barrier for electrons between insulators was no better than predicting none.", "caveats": ["By our own rule, a cell is partly crystallised if its cations' strongest Bragg peak is over half a perfect crystal's. Glassy ones have 0.15 to 0.4 of it, and some lie between.", "The hybrid's gaps of these glasses can miss those of real films by about 2 eV either way. Silica's is 9.9 eV against a measured 8.9 (Afanas'ev and Stesmans, 2000), and MgO's barriers on GaN are 2.3 eV for holes and 0.1 for electrons, against a measured 1.2 and 2.8 (Supardan and colleagues, 2019)."], "quench_ps": 13.8, "partly_crystallised": false, "strongest_bragg_peak_of_the_cations": 0.222, "barriers_ev": {"electrons": 4.967, "holes": 0.371}, "r2scan_gap_at_one_k_point_ev": 0.027, "largest_force_left_ev_angstrom": 0.198, "structure_from_learned_potential": {"lattice_angstrom": [[9.228, 5.328, 0.0], [-9.228, 5.328, 0.0], [0.0, 0.0, 47.565]], "sites_fractional": [["Si", 0.9953, 0.5019, 0.5759], ["Si", 0.1627, 0.8216, 0.579], ["Si", 0.0054, 0.9968, 0.5735], ["Si", 0.1622, 0.3433, 0.576], ["Si", 0.343, 0.6685, 0.5765], ["Si", 0.3358, 0.1817, 0.5796], ["Si", 0.5023, 0.5064, 0.572], ["Si", 0.6648, 0.8364, 0.5725], ["Si", 0.4977, 0.0013, 0.5774], ["Si", 0.6668, 0.3408, 0.5752], ["Si", 0.8329, 0.6776, 0.5776], ["Si", 0.8301, 0.1597, 0.5759], ["C", 0.17, 0.6637, 0.5641], ["C", 0.3279, 0.0031, 0.5676], ["C", 0.1679, 0.1741, 0.5652], ["C", 0.332, 0.4998, 0.5616], ["C", 0.4992, 0.8394, 0.5615], ["C", 0.499, 0.3348, 0.5624], ["C", 0.6684, 0.6723, 0.5609], ["C", 0.8373, 0.9999, 0.562], ["C", 0.6663, 0.1695, 0.5646], ["C", 0.8319, 0.5072, 0.5636], ["C", 0.0039, 0.83, 0.5622], ["C", 0.9915, 0.3321, 0.5633], ["Si", 0.1674, 0.6665, 0.5237], ["Si", 0.3315, 0.0003, 0.5246], ["Si", 0.1681, 0.1687, 0.5237], ["Si", 0.3327, 0.5, 0.5225], ["Si", 0.4992, 0.8343, 0.5226], ["Si", 0.4991, 0.3326, 0.5227], ["Si", 0.6677, 0.6678, 0.5221], ["Si", 0.8341, 0.9999, 0.5224], ["Si", 0.6667, 0.1671, 0.5236], ["Si", 0.8331, 0.5018, 0.5233], ["Si", 0.0008, 0.8316, 0.5229], ["Si", 0.9981, 0.333, 0.5231], ["C", 0.1667, 0.5, 0.5101], ["C", 0.3333, 0.8333, 0.5101], ["C", 0.1667, 1.0, 0.5101], ["C", 0.3333, 0.3333, 0.5101], ["C", 0.5, 0.6667, 0.5101], ["C", 0.5, 0.1667, 0.5101], ["C", 0.6667, 0.5, 0.5101], ["C", 0.8333, 0.8333, 0.5101], ["C", 0.6667, 1.0, 0.5101], ["C", 0.8333, 0.3333, 0.5101], ["C", 0.0, 0.6667, 0.5101], ["C", 0.0, 0.1667, 0.5101], ["Si", 0.1667, 0.5, 0.4703], ["Si", 0.3333, 0.8333, 0.4703], ["Si", 0.1667, 1.0, 0.4703], ["Si", 0.3333, 0.3333, 0.4703], ["Si", 0.5, 0.6667, 0.4703], ["Si", 0.5, 0.1667, 0.4703], ["Si", 0.6667, 0.5, 0.4703], ["Si", 0.8333, 0.8333, 0.4703], ["Si", 0.6667, 1.0, 0.4703], ["Si", 0.8333, 0.3333, 0.4703], ["Si", 0.0, 0.6667, 0.4703], ["Si", 0.0, 0.1667, 0.4703], ["C", 0.1667, 0.6667, 0.457], ["C", 0.3333, 0.0, 0.457], ["C", 0.1667, 0.1667, 0.457], ["C", 0.3333, 0.5, 0.457], ["C", 0.5, 0.8333, 0.457], ["C", 0.5, 0.3333, 0.457], ["C", 0.6667, 0.6667, 0.457], ["C", 0.8333, 0.0, 0.457], ["C", 0.6667, 0.1667, 0.457], ["C", 0.8333, 0.5, 0.457], ["C", 0.0, 0.8333, 0.457], ["C", 0.0, 0.3333, 0.457], ["Si", 0.1667, 0.6667, 0.4173], ["Si", 0.3333, 0.0, 0.4173], ["Si", 0.1667, 0.1667, 0.4173], ["Si", 0.3333, 0.5, 0.4173], ["Si", 0.5, 0.8333, 0.4173], ["Si", 0.5, 0.3333, 0.4173], ["Si", 0.6667, 0.6667, 0.4173], ["Si", 0.8333, 0.0, 0.4173], ["Si", 0.6667, 0.1667, 0.4173], ["Si", 0.8333, 0.5, 0.4173], ["Si", 0.0, 0.8333, 0.4173], ["Si", 0.0, 0.3333, 0.4173], ["C", 1.0, 0.5, 0.4042], ["C", 0.1667, 0.8333, 0.4042], ["C", 0.0, 0.0, 0.4042], ["C", 0.1667, 0.3333, 0.4042], ["C", 0.3333, 0.6667, 0.4042], ["C", 0.3333, 0.1667, 0.4042], ["C", 0.5, 0.5, 0.4042], ["C", 0.6667, 0.8333, 0.4042], ["C", 0.5, 1.0, 0.4042], ["C", 0.6667, 0.3333, 0.4042], ["C", 0.8333, 0.6667, 0.4042], ["C", 0.8333, 0.1667, 0.4042], ["Si", 1.0, 0.5, 0.3644], ["Si", 0.1667, 0.8333, 0.3644], ["Si", 0.0, 0.0, 0.3644], ["Si", 0.1667, 0.3333, 0.3644], ["Si", 0.3333, 0.6667, 0.3644], ["Si", 0.3333, 0.1667, 0.3644], ["Si", 0.5, 0.5, 0.3644], ["Si", 0.6667, 0.8333, 0.3644], ["Si", 0.5, 1.0, 0.3644], ["Si", 0.6667, 0.3333, 0.3644], ["Si", 0.8333, 0.6667, 0.3644], ["Si", 0.8333, 0.1667, 0.3644], ["C", 0.1667, 0.6667, 0.3511], ["C", 0.3333, 0.0, 0.3511], ["C", 0.1667, 0.1667, 0.3511], ["C", 0.3333, 0.5, 0.3511], ["C", 0.5, 0.8333, 0.3511], ["C", 0.5, 0.3333, 0.3511], ["C", 0.6667, 0.6667, 0.3511], ["C", 0.8333, 0.0, 0.3511], ["C", 0.6667, 0.1667, 0.3511], ["C", 0.8333, 0.5, 0.3511], ["C", 0.0, 0.8333, 0.3511], ["C", 0.0, 0.3333, 0.3511], ["H", 0.1667, 0.6667, 0.3286], ["H", 0.3333, 0.0, 0.3286], ["H", 0.1667, 0.1667, 0.3286], ["H", 0.3333, 0.5, 0.3286], ["H", 0.5, 0.8333, 0.3286], ["H", 0.5, 0.3333, 0.3286], ["H", 0.6667, 0.6667, 0.3286], ["H", 0.8333, 0.0, 0.3286], ["H", 0.6667, 0.1667, 0.3286], ["H", 0.8333, 0.5, 0.3286], ["H", 0.0, 0.8333, 0.3286], ["H", 0.0, 0.3333, 0.3286], ["Si", 0.9981, 0.4972, 0.0002], ["Si", 0.1635, 0.8331, 0.9993], ["Si", 0.0012, 0.0035, 0.0005], ["Si", 0.1753, 0.3409, 0.9988], ["Si", 0.3322, 0.6625, 0.9994], ["Si", 0.3411, 0.173, 0.9998], ["Si", 0.5056, 0.4995, 0.0005], ["Si", 0.6697, 0.8321, 0.0008], ["Si", 0.5072, 0.0046, 0.9989], ["Si", 0.6652, 0.3365, 0.0018], ["Si", 0.8403, 0.6719, 0.9996], ["Si", 0.8312, 0.1652, 0.0], ["C", 0.1667, 0.6665, 0.0126], ["C", 0.336, 0.0005, 0.0112], ["C", 0.1714, 0.171, 0.012], ["C", 0.3381, 0.5025, 0.0138], ["C", 0.5001, 0.8333, 0.012], ["C", 0.5008, 0.3332, 0.0158], ["C", 0.6717, 0.668, 0.0135], ["C", 0.8336, 0.0011, 0.0138], ["C", 0.6687, 0.1696, 0.0137], ["C", 0.8345, 0.5022, 0.0135], ["C", 0.0027, 0.8377, 0.0141], ["C", 0.0022, 0.3311, 0.0124], ["Si", 0.1666, 0.6667, 0.0526], ["Si", 0.3339, 0.0001, 0.0522], ["Si", 0.1679, 0.168, 0.0525], ["Si", 0.334, 0.5003, 0.053], ["Si", 0.4995, 0.8331, 0.0524], ["Si", 0.4998, 0.3332, 0.0539], ["Si", 0.6678, 0.6668, 0.053], ["Si", 0.8333, 0.0001, 0.0532], ["Si", 0.6668, 0.167, 0.0532], ["Si", 0.8334, 0.5007, 0.053], ["Si", 0.0003, 0.834, 0.0531], ["Si", 0.0005, 0.3327, 0.0526], ["C", 0.1667, 0.5, 0.0661], ["C", 0.3333, 0.8333, 0.0661], ["C", 0.1667, 1.0, 0.0661], ["C", 0.3333, 0.3333, 0.0661], ["C", 0.5, 0.6667, 0.0661], ["C", 0.5, 0.1667, 0.0661], ["C", 0.6667, 0.5, 0.0661], ["C", 0.8333, 0.8333, 0.0661], ["C", 0.6667, 1.0, 0.0661], ["C", 0.8333, 0.3333, 0.0661], ["C", 0.0, 0.6667, 0.0661], ["C", 0.0, 0.1667, 0.0661], ["Si", 0.1667, 0.5, 0.1059], ["Si", 0.3333, 0.8333, 0.1059], ["Si", 0.1667, 1.0, 0.1059], ["Si", 0.3333, 0.3333, 0.1059], ["Si", 0.5, 0.6667, 0.1059], ["Si", 0.5, 0.1667, 0.1059], ["Si", 0.6667, 0.5, 0.1059], ["Si", 0.8333, 0.8333, 0.1059], ["Si", 0.6667, 1.0, 0.1059], ["Si", 0.8333, 0.3333, 0.1059], ["Si", 0.0, 0.6667, 0.1059], ["Si", 0.0, 0.1667, 0.1059], ["C", 0.1667, 0.6667, 0.1191], ["C", 0.3333, 0.0, 0.1191], ["C", 0.1667, 0.1667, 0.1191], ["C", 0.3333, 0.5, 0.1191], ["C", 0.5, 0.8333, 0.1191], ["C", 0.5, 0.3333, 0.1191], ["C", 0.6667, 0.6667, 0.1191], ["C", 0.8333, 0.0, 0.1191], ["C", 0.6667, 0.1667, 0.1191], ["C", 0.8333, 0.5, 0.1191], ["C", 0.0, 0.8333, 0.1191], ["C", 0.0, 0.3333, 0.1191], ["Si", 0.1667, 0.6667, 0.1588], ["Si", 0.3333, 0.0, 0.1588], ["Si", 0.1667, 0.1667, 0.1588], ["Si", 0.3333, 0.5, 0.1588], ["Si", 0.5, 0.8333, 0.1588], ["Si", 0.5, 0.3333, 0.1588], ["Si", 0.6667, 0.6667, 0.1588], ["Si", 0.8333, 0.0, 0.1588], ["Si", 0.6667, 0.1667, 0.1588], ["Si", 0.8333, 0.5, 0.1588], ["Si", 0.0, 0.8333, 0.1588], ["Si", 0.0, 0.3333, 0.1588], ["C", 1.0, 0.5, 0.1719], ["C", 0.1667, 0.8333, 0.1719], ["C", 0.0, 0.0, 0.1719], ["C", 0.1667, 0.3333, 0.1719], ["C", 0.3333, 0.6667, 0.1719], ["C", 0.3333, 0.1667, 0.1719], ["C", 0.5, 0.5, 0.1719], ["C", 0.6667, 0.8333, 0.1719], ["C", 0.5, 1.0, 0.1719], ["C", 0.6667, 0.3333, 0.1719], ["C", 0.8333, 0.6667, 0.1719], ["C", 0.8333, 0.1667, 0.1719], ["Si", 1.0, 0.5, 0.2117], ["Si", 0.1667, 0.8333, 0.2117], ["Si", 0.0, 0.0, 0.2117], ["Si", 0.1667, 0.3333, 0.2117], ["Si", 0.3333, 0.6667, 0.2117], ["Si", 0.3333, 0.1667, 0.2117], ["Si", 0.5, 0.5, 0.2117], ["Si", 0.6667, 0.8333, 0.2117], ["Si", 0.5, 1.0, 0.2117], ["Si", 0.6667, 0.3333, 0.2117], ["Si", 0.8333, 0.6667, 0.2117], ["Si", 0.8333, 0.1667, 0.2117], ["C", 0.1667, 0.6667, 0.225], ["C", 0.3333, 0.0, 0.225], ["C", 0.1667, 0.1667, 0.225], ["C", 0.3333, 0.5, 0.225], ["C", 0.5, 0.8333, 0.225], ["C", 0.5, 0.3333, 0.225], ["C", 0.6667, 0.6667, 0.225], ["C", 0.8333, 0.0, 0.225], ["C", 0.6667, 0.1667, 0.225], ["C", 0.8333, 0.5, 0.225], ["C", 0.0, 0.8333, 0.225], ["C", 0.0, 0.3333, 0.225], ["H", 0.1667, 0.6667, 0.2475], ["H", 0.3333, 0.0, 0.2475], ["H", 0.1667, 0.1667, 0.2475], ["H", 0.3333, 0.5, 0.2475], ["H", 0.5, 0.8333, 0.2475], ["H", 0.5, 0.3333, 0.2475], ["H", 0.6667, 0.6667, 0.2475], ["H", 0.8333, 0.0, 0.2475], ["H", 0.6667, 0.1667, 0.2475], ["H", 0.8333, 0.5, 0.2475], ["H", 0.0, 0.8333, 0.2475], ["H", 0.0, 0.3333, 0.2475], ["O", 0.6032, 0.1195, 0.8461], ["P", 0.5383, 0.3947, 0.6239], ["P", 0.2741, 0.4399, 0.735], ["O", 0.6567, 0.5987, 0.7487], ["P", 0.2577, 0.2432, 0.6441], ["O", 0.5014, 0.9962, 0.6111], ["O", 0.7528, 0.4436, 0.7233], ["O", 0.9605, 0.2526, 0.8278], ["O", 0.9902, 0.3045, 0.8815], ["O", 0.3168, 0.2055, 0.6699], ["O", 0.0246, 0.9736, 0.6069], ["P", 0.0543, 0.7351, 0.7318], ["O", 0.6842, 0.2085, 0.9252], ["O", 0.3377, 0.7372, 0.8414], ["P", 0.7113, 0.9402, 0.7666], ["B", 0.0315, 0.5322, 0.94], ["P", 0.2342, 0.5785, 0.8317], ["O", 0.9768, 0.5084, 0.6106], ["O", 0.5594, 0.6653, 0.6528], ["P", 0.5022, 0.6088, 0.9001], ["O", 0.834, 0.3726, 0.853], ["N", 0.6471, 0.7182, 0.9171], ["O", 0.5753, 0.4459, 0.6543], ["N", 0.0094, 0.8755, 0.9246], ["N", 0.2992, 0.0961, 0.7139], ["P", 0.9231, 0.8585, 0.6284], ["O", 0.1462, 0.7724, 0.6142], ["O", 0.3172, 0.6388, 0.9651], ["O", 0.4679, 0.3385, 0.7899], ["O", 0.3003, 0.1259, 0.7676], ["N", 0.6554, 0.5902, 0.8116], ["O", 0.3779, 0.4813, 0.7116], ["N", 0.3831, 0.6657, 0.6104], ["P", 0.2987, 0.0298, 0.7422], ["N", 0.3718, 0.5207, 0.9217], ["N", 0.656, 0.8321, 0.6089], ["O", 0.6426, 0.3335, 0.9677], ["O", 0.5738, 0.7548, 0.8336], ["O", 0.3736, 0.8919, 0.6574], ["O", 0.6369, 0.3522, 0.8244], ["P", 0.7194, 0.8547, 0.9346], ["O", 0.1249, 0.4899, 0.9287], ["P", 0.1369, 0.4087, 0.6409], ["P", 0.6247, 0.442, 0.8], ["P", 0.5111, 0.3467, 0.9541], ["N", 0.1046, 0.3349, 0.7267], ["O", 0.3585, 0.7822, 0.7781], ["N", 0.5338, 0.5032, 0.8825], ["O", 0.3721, 0.1997, 0.9656], ["P", 0.7378, 0.9758, 0.6289], ["O", 0.9205, 0.6677, 0.7517], ["O", 0.9989, 0.1199, 0.9187], ["O", 0.5552, 0.1711, 0.6509], ["P", 0.9286, 0.7157, 0.6749], ["O", 0.3426, 0.2185, 0.882], ["O", 0.5736, 0.8539, 0.7453], ["O", 0.0039, 0.32, 0.6563], ["P", 0.9665, 0.3376, 0.8527], ["O", 0.6634, 0.9662, 0.9274], ["O", 0.4719, 0.7075, 0.8803], ["O", 0.6516, 0.3647, 0.6099], ["O", 0.9829, 0.4787, 0.9671], ["P", 0.4985, 0.0175, 0.6451], ["O", 0.3394, 0.5286, 0.8431], ["B", 0.2378, 0.1402, 0.6948], ["P", 0.485, 0.3408, 0.8881], ["O", 0.1984, 0.3681, 0.9645], ["N", 0.5305, 0.5286, 0.608], ["O", 0.2082, 0.5584, 0.8], ["O", 0.8158, 0.1156, 0.6106], ["O", 0.1296, 0.6589, 0.7242], ["N", 0.4292, 0.0024, 0.7463], ["O", 0.0007, 0.7844, 0.7037], ["P", 0.6671, 0.2743, 0.8499], ["O", 0.8469, 0.9412, 0.6437], ["O", 0.7316, 0.4475, 0.7771], ["O", 0.106, 0.1553, 0.6374], ["N", 0.8378, 0.7095, 0.6132], ["O", 0.5349, 0.021, 0.9646], ["O", 0.6176, 0.3263, 0.8766], ["P", 0.593, 0.6914, 0.8059], ["O", 0.9966, 0.0175, 0.9671], ["O", 0.3033, 0.3469, 0.7582], ["N", 0.0039, 0.6291, 0.9265], ["N", 0.7672, 0.6705, 0.676], ["B", 0.0877, 0.2273, 0.7113], ["N", 0.5156, 0.4842, 0.9662], ["P", 0.2597, 0.5034, 0.9431], ["O", 0.0112, 0.8655, 0.655], ["B", 0.3258, 0.6292, 0.7793], ["O", 0.8517, 0.0349, 0.7544], ["O", 0.7119, 0.8303, 0.7888], ["O", 0.0877, 0.5132, 0.8465], ["B", 0.4427, 0.6889, 0.8509], ["O", 0.6177, 0.0038, 0.7819], ["P", 0.5192, 0.6696, 0.6216], ["P", 0.6743, 0.0983, 0.944], ["O", 0.1416, 0.8264, 0.9655], ["O", 0.1805, 0.5764, 0.6426], ["O", 0.1453, 0.8849, 0.7479], ["P", 0.9611, 0.9863, 0.9334], ["O", 0.5197, 0.3312, 0.923], ["N", 0.9866, 0.6221, 0.6601], ["O", 0.0989, 0.1303, 0.6968], ["O", 0.282, 0.406, 0.6502], ["B", 0.3591, 0.2741, 0.7705], ["P", 0.4772, 0.9096, 0.762], ["P", 0.751, 0.5349, 0.746], ["O", 0.4541, 0.6223, 0.7886], ["B", 0.6393, 0.5969, 0.6625], ["O", 0.2825, 0.5655, 0.7526], ["P", 0.0704, 0.6281, 0.6334], ["P", 0.0033, 0.7519, 0.9429], ["N", 0.3723, 0.2533, 0.6176], ["O", 0.6461, 0.9891, 0.6515], ["O", 0.8056, 0.1472, 0.9658], ["O", 0.8676, 0.6924, 0.9659], ["O", 0.1429, 0.38, 0.6085], ["O", 0.6714, 0.8271, 0.967]]}, "structure_after_r2scan": {"lattice_angstrom": [[9.228, 5.328, 0.0], [-9.228, 5.328, 0.0], [0.0, 0.0, 47.565]], "sites_fractional": [["Si", 0.9951, 0.4992, 0.5755], ["Si", 0.1629, 0.8188, 0.5791], ["Si", 0.0049, 0.9955, 0.5742], ["Si", 0.1623, 0.3393, 0.576], ["Si", 0.343, 0.666, 0.5768], ["Si", 0.3352, 0.179, 0.5803], ["Si", 0.5014, 0.5041, 0.5725], ["Si", 0.6635, 0.834, 0.573], ["Si", 0.4978, 0.9995, 0.5775], ["Si", 0.6665, 0.339, 0.5753], ["Si", 0.8332, 0.677, 0.5778], ["Si", 0.8295, 0.1572, 0.5763], ["C", 0.1697, 0.6617, 0.5638], ["C", 0.328, 0.0009, 0.5677], ["C", 0.1676, 0.1716, 0.5649], ["C", 0.331, 0.4971, 0.5616], ["C", 0.4988, 0.8379, 0.5615], ["C", 0.4983, 0.3328, 0.5624], ["C", 0.6673, 0.6702, 0.561], ["C", 0.8365, 0.9977, 0.5622], ["C", 0.6663, 0.1682, 0.5646], ["C", 0.8318, 0.5054, 0.5634], ["C", 0.0047, 0.8299, 0.5624], ["C", 0.9919, 0.3297, 0.5634], ["Si", 0.1677, 0.6662, 0.5237], ["Si", 0.3313, 1.0, 0.5248], ["Si", 0.1681, 0.168, 0.5238], ["Si", 0.3325, 0.4995, 0.5227], ["Si", 0.499, 0.8339, 0.5228], ["Si", 0.4987, 0.3322, 0.5229], ["Si", 0.6676, 0.6676, 0.5223], ["Si", 0.8339, 0.9994, 0.5227], ["Si", 0.6669, 0.167, 0.5238], ["Si", 0.833, 0.5017, 0.5235], ["Si", 0.001, 0.8316, 0.5232], ["Si", 0.9979, 0.3324, 0.5233], ["C", 0.1667, 0.5, 0.5101], ["C", 0.3333, 0.8333, 0.5101], ["C", 0.1667, 1.0, 0.5101], ["C", 0.3333, 0.3333, 0.5101], ["C", 0.5, 0.6667, 0.5101], ["C", 0.5, 0.1667, 0.5101], ["C", 0.6667, 0.5, 0.5101], ["C", 0.8333, 0.8333, 0.5101], ["C", 0.6667, 1.0, 0.5101], ["C", 0.8333, 0.3333, 0.5101], ["C", 0.0, 0.6667, 0.5101], ["C", 0.0, 0.1667, 0.5101], ["Si", 0.1667, 0.5, 0.4703], ["Si", 0.3333, 0.8333, 0.4703], ["Si", 0.1667, 1.0, 0.4703], ["Si", 0.3333, 0.3333, 0.4703], ["Si", 0.5, 0.6667, 0.4703], ["Si", 0.5, 0.1667, 0.4703], ["Si", 0.6667, 0.5, 0.4703], ["Si", 0.8333, 0.8333, 0.4703], ["Si", 0.6667, 1.0, 0.4703], ["Si", 0.8333, 0.3333, 0.4703], ["Si", 0.0, 0.6667, 0.4703], ["Si", 0.0, 0.1667, 0.4703], ["C", 0.1667, 0.6667, 0.457], ["C", 0.3333, 0.0, 0.457], ["C", 0.1667, 0.1667, 0.457], ["C", 0.3333, 0.5, 0.457], ["C", 0.5, 0.8333, 0.457], ["C", 0.5, 0.3333, 0.457], ["C", 0.6667, 0.6667, 0.457], ["C", 0.8333, 0.0, 0.457], ["C", 0.6667, 0.1667, 0.457], ["C", 0.8333, 0.5, 0.457], ["C", 0.0, 0.8333, 0.457], ["C", 0.0, 0.3333, 0.457], ["Si", 0.1667, 0.6667, 0.4173], ["Si", 0.3333, 0.0, 0.4173], ["Si", 0.1667, 0.1667, 0.4173], ["Si", 0.3333, 0.5, 0.4173], ["Si", 0.5, 0.8333, 0.4173], ["Si", 0.5, 0.3333, 0.4173], ["Si", 0.6667, 0.6667, 0.4173], ["Si", 0.8333, 0.0, 0.4173], ["Si", 0.6667, 0.1667, 0.4173], ["Si", 0.8333, 0.5, 0.4173], ["Si", 0.0, 0.8333, 0.4173], ["Si", 0.0, 0.3333, 0.4173], ["C", 1.0, 0.5, 0.4042], ["C", 0.1667, 0.8333, 0.4042], ["C", 0.0, 0.0, 0.4042], ["C", 0.1667, 0.3333, 0.4042], ["C", 0.3333, 0.6667, 0.4042], ["C", 0.3333, 0.1667, 0.4042], ["C", 0.5, 0.5, 0.4042], ["C", 0.6667, 0.8333, 0.4042], ["C", 0.5, 1.0, 0.4042], ["C", 0.6667, 0.3333, 0.4042], ["C", 0.8333, 0.6667, 0.4042], ["C", 0.8333, 0.1667, 0.4042], ["Si", 1.0, 0.5, 0.3644], ["Si", 0.1667, 0.8333, 0.3644], ["Si", 0.0, 0.0, 0.3644], ["Si", 0.1667, 0.3333, 0.3644], ["Si", 0.3333, 0.6667, 0.3644], ["Si", 0.3333, 0.1667, 0.3644], ["Si", 0.5, 0.5, 0.3644], ["Si", 0.6667, 0.8333, 0.3644], ["Si", 0.5, 1.0, 0.3644], ["Si", 0.6667, 0.3333, 0.3644], ["Si", 0.8333, 0.6667, 0.3644], ["Si", 0.8333, 0.1667, 0.3644], ["C", 0.1667, 0.6667, 0.3511], ["C", 0.3333, 0.0, 0.3511], ["C", 0.1667, 0.1667, 0.3511], ["C", 0.3333, 0.5, 0.3511], ["C", 0.5, 0.8333, 0.3511], ["C", 0.5, 0.3333, 0.3511], ["C", 0.6667, 0.6667, 0.3511], ["C", 0.8333, 0.0, 0.3511], ["C", 0.6667, 0.1667, 0.3511], ["C", 0.8333, 0.5, 0.3511], ["C", 0.0, 0.8333, 0.3511], ["C", 0.0, 0.3333, 0.3511], ["H", 0.1667, 0.6667, 0.3286], ["H", 0.3333, 0.0, 0.3286], ["H", 0.1667, 0.1667, 0.3286], ["H", 0.3333, 0.5, 0.3286], ["H", 0.5, 0.8333, 0.3286], ["H", 0.5, 0.3333, 0.3286], ["H", 0.6667, 0.6667, 0.3286], ["H", 0.8333, 0.0, 0.3286], ["H", 0.6667, 0.1667, 0.3286], ["H", 0.8333, 0.5, 0.3286], ["H", 0.0, 0.8333, 0.3286], ["H", 0.0, 0.3333, 0.3286], ["Si", 0.9963, 0.4958, 0.0003], ["Si", 0.1607, 0.8304, 0.999], ["Si", 0.9987, 0.0017, 0.0003], ["Si", 0.1713, 0.3384, 0.9993], ["Si", 0.3307, 0.6613, 0.9996], ["Si", 0.3385, 0.1709, 0.9997], ["Si", 0.5036, 0.4983, 0.0003], ["Si", 0.6668, 0.8298, 0.0009], ["Si", 0.5048, 0.003, 0.9989], ["Si", 0.6642, 0.335, 0.0019], ["Si", 0.8373, 0.67, 1.0], ["Si", 0.8291, 0.1633, 0.0001], ["C", 0.1653, 0.6654, 0.0124], ["C", 0.3333, 0.9985, 0.0107], ["C", 0.169, 0.1691, 0.0117], ["C", 0.3358, 0.5008, 0.0136], ["C", 0.4983, 0.8322, 0.0118], ["C", 0.4991, 0.3318, 0.0155], ["C", 0.6692, 0.6666, 0.0134], ["C", 0.8315, 0.9991, 0.0135], ["C", 0.6668, 0.1681, 0.0137], ["C", 0.8332, 0.501, 0.0133], ["C", 0.0009, 0.8365, 0.0138], ["C", 0.9995, 0.3297, 0.0124], ["Si", 0.1663, 0.6664, 0.0524], ["Si", 0.3334, 0.9996, 0.052], ["Si", 0.1676, 0.1676, 0.0523], ["Si", 0.3338, 0.5, 0.0529], ["Si", 0.4992, 0.8328, 0.0524], ["Si", 0.4995, 0.333, 0.0538], ["Si", 0.6673, 0.6664, 0.0529], ["Si", 0.833, 0.9997, 0.053], ["Si", 0.6665, 0.1668, 0.0531], ["Si", 0.8331, 0.5004, 0.0529], ["Si", 1.0, 0.8338, 0.053], ["Si", 0.9999, 0.3322, 0.0525], ["C", 0.1667, 0.5, 0.0661], ["C", 0.3333, 0.8333, 0.0661], ["C", 0.1667, 1.0, 0.0661], ["C", 0.3333, 0.3333, 0.0661], ["C", 0.5, 0.6667, 0.0661], ["C", 0.5, 0.1667, 0.0661], ["C", 0.6667, 0.5, 0.0661], ["C", 0.8333, 0.8333, 0.0661], ["C", 0.6667, 1.0, 0.0661], ["C", 0.8333, 0.3333, 0.0661], ["C", 0.0, 0.6667, 0.0661], ["C", 0.0, 0.1667, 0.0661], ["Si", 0.1667, 0.5, 0.1059], ["Si", 0.3333, 0.8333, 0.1059], ["Si", 0.1667, 1.0, 0.1059], ["Si", 0.3333, 0.3333, 0.1059], ["Si", 0.5, 0.6667, 0.1059], ["Si", 0.5, 0.1667, 0.1059], ["Si", 0.6667, 0.5, 0.1059], ["Si", 0.8333, 0.8333, 0.1059], ["Si", 0.6667, 1.0, 0.1059], ["Si", 0.8333, 0.3333, 0.1059], ["Si", 0.0, 0.6667, 0.1059], ["Si", 0.0, 0.1667, 0.1059], ["C", 0.1667, 0.6667, 0.1191], ["C", 0.3333, 0.0, 0.1191], ["C", 0.1667, 0.1667, 0.1191], ["C", 0.3333, 0.5, 0.1191], ["C", 0.5, 0.8333, 0.1191], ["C", 0.5, 0.3333, 0.1191], ["C", 0.6667, 0.6667, 0.1191], ["C", 0.8333, 0.0, 0.1191], ["C", 0.6667, 0.1667, 0.1191], ["C", 0.8333, 0.5, 0.1191], ["C", 0.0, 0.8333, 0.1191], ["C", 0.0, 0.3333, 0.1191], ["Si", 0.1667, 0.6667, 0.1588], ["Si", 0.3333, 0.0, 0.1588], ["Si", 0.1667, 0.1667, 0.1588], ["Si", 0.3333, 0.5, 0.1588], ["Si", 0.5, 0.8333, 0.1588], ["Si", 0.5, 0.3333, 0.1588], ["Si", 0.6667, 0.6667, 0.1588], ["Si", 0.8333, 0.0, 0.1588], ["Si", 0.6667, 0.1667, 0.1588], ["Si", 0.8333, 0.5, 0.1588], ["Si", 0.0, 0.8333, 0.1588], ["Si", 0.0, 0.3333, 0.1588], ["C", 1.0, 0.5, 0.1719], ["C", 0.1667, 0.8333, 0.1719], ["C", 0.0, 0.0, 0.1719], ["C", 0.1667, 0.3333, 0.1719], ["C", 0.3333, 0.6667, 0.1719], ["C", 0.3333, 0.1667, 0.1719], ["C", 0.5, 0.5, 0.1719], ["C", 0.6667, 0.8333, 0.1719], ["C", 0.5, 1.0, 0.1719], ["C", 0.6667, 0.3333, 0.1719], ["C", 0.8333, 0.6667, 0.1719], ["C", 0.8333, 0.1667, 0.1719], ["Si", 1.0, 0.5, 0.2117], ["Si", 0.1667, 0.8333, 0.2117], ["Si", 0.0, 0.0, 0.2117], ["Si", 0.1667, 0.3333, 0.2117], ["Si", 0.3333, 0.6667, 0.2117], ["Si", 0.3333, 0.1667, 0.2117], ["Si", 0.5, 0.5, 0.2117], ["Si", 0.6667, 0.8333, 0.2117], ["Si", 0.5, 1.0, 0.2117], ["Si", 0.6667, 0.3333, 0.2117], ["Si", 0.8333, 0.6667, 0.2117], ["Si", 0.8333, 0.1667, 0.2117], ["C", 0.1667, 0.6667, 0.225], ["C", 0.3333, 0.0, 0.225], ["C", 0.1667, 0.1667, 0.225], ["C", 0.3333, 0.5, 0.225], ["C", 0.5, 0.8333, 0.225], ["C", 0.5, 0.3333, 0.225], ["C", 0.6667, 0.6667, 0.225], ["C", 0.8333, 0.0, 0.225], ["C", 0.6667, 0.1667, 0.225], ["C", 0.8333, 0.5, 0.225], ["C", 0.0, 0.8333, 0.225], ["C", 0.0, 0.3333, 0.225], ["H", 0.1667, 0.6667, 0.2475], ["H", 0.3333, 0.0, 0.2475], ["H", 0.1667, 0.1667, 0.2475], ["H", 0.3333, 0.5, 0.2475], ["H", 0.5, 0.8333, 0.2475], ["H", 0.5, 0.3333, 0.2475], ["H", 0.6667, 0.6667, 0.2475], ["H", 0.8333, 0.0, 0.2475], ["H", 0.6667, 0.1667, 0.2475], ["H", 0.8333, 0.5, 0.2475], ["H", 0.0, 0.8333, 0.2475], ["H", 0.0, 0.3333, 0.2475], ["O", 0.6045, 0.1089, 0.8555], ["P", 0.5383, 0.3908, 0.6245], ["P", 0.3497, 0.4465, 0.7288], ["O", 0.7263, 0.6253, 0.7531], ["P", 0.2638, 0.2358, 0.6478], ["O", 0.5042, 0.9944, 0.611], ["O", 0.7797, 0.4433, 0.727], ["O", 0.9338, 0.2004, 0.8309], ["O", 0.0571, 0.3238, 0.8774], ["O", 0.3455, 0.2198, 0.6722], ["O", 0.0243, 0.9805, 0.6081], ["P", 0.0964, 0.7277, 0.7286], ["O", 0.686, 0.206, 0.9246], ["O", 0.3309, 0.7057, 0.8366], ["P", 0.7575, 0.9221, 0.7731], ["B", 0.0264, 0.5296, 0.9399], ["P", 0.238, 0.5485, 0.8256], ["O", 0.9788, 0.5019, 0.61], ["O", 0.5601, 0.6608, 0.6534], ["P", 0.4878, 0.5992, 0.9008], ["O", 0.8504, 0.3519, 0.8591], ["N", 0.6329, 0.7144, 0.9163], ["O", 0.5812, 0.4442, 0.6544], ["N", 0.9996, 0.868, 0.9242], ["N", 0.3741, 0.0778, 0.7074], ["P", 0.9258, 0.8581, 0.6293], ["O", 0.1473, 0.7654, 0.6139], ["O", 0.3168, 0.6361, 0.9648], ["O", 0.5165, 0.3347, 0.7867], ["O", 0.3735, 0.1201, 0.7616], ["N", 0.6726, 0.5627, 0.8178], ["O", 0.4566, 0.5072, 0.7057], ["N", 0.3842, 0.6593, 0.6104], ["P", 0.363, 0.0146, 0.7371], ["N", 0.3638, 0.5051, 0.9228], ["N", 0.6543, 0.8287, 0.6095], ["O", 0.6422, 0.3316, 0.9674], ["O", 0.5704, 0.7207, 0.8367], ["O", 0.3707, 0.891, 0.6563], ["O", 0.6675, 0.3222, 0.8238], ["P", 0.7094, 0.8493, 0.9349], ["O", 0.1264, 0.4964, 0.9281], ["P", 0.1348, 0.3966, 0.6414], ["P", 0.6613, 0.4297, 0.8023], ["P", 0.5108, 0.3437, 0.9544], ["N", 0.184, 0.345, 0.7182], ["O", 0.4039, 0.7627, 0.777], ["N", 0.5236, 0.4949, 0.8827], ["O", 0.3712, 0.1974, 0.9651], ["P", 0.7372, 0.9711, 0.6296], ["O", 0.9803, 0.6597, 0.7524], ["O", 0.9851, 0.11, 0.9182], ["O", 0.5607, 0.1707, 0.6503], ["P", 0.9312, 0.7077, 0.6755], ["O", 0.3627, 0.2115, 0.88], ["O", 0.6345, 0.8375, 0.7489], ["O", 0.9975, 0.3058, 0.655], ["P", 0.9798, 0.3198, 0.8513], ["O", 0.6572, 0.9618, 0.9273], ["O", 0.4402, 0.6795, 0.8799], ["O", 0.651, 0.3623, 0.6097], ["O", 0.9832, 0.477, 0.9669], ["P", 0.5005, 0.0161, 0.6453], ["O", 0.3313, 0.4967, 0.8413], ["B", 0.2898, 0.1242, 0.6959], ["P", 0.4974, 0.3383, 0.8889], ["O", 0.1888, 0.3639, 0.9645], ["N", 0.5308, 0.5244, 0.6085], ["O", 0.236, 0.5315, 0.7937], ["O", 0.8145, 0.1099, 0.6108], ["O", 0.1626, 0.6495, 0.7169], ["N", 0.4836, 0.974, 0.7422], ["O", 0.0122, 0.7685, 0.7039], ["P", 0.683, 0.2651, 0.8542], ["O", 0.8446, 0.9353, 0.6447], ["O", 0.7863, 0.4612, 0.781], ["O", 0.1111, 0.1334, 0.6456], ["N", 0.8414, 0.7133, 0.6128], ["O", 0.5324, 0.0211, 0.9643], ["O", 0.6408, 0.3492, 0.8763], ["P", 0.6118, 0.6652, 0.8104], ["O", 0.9928, 0.0131, 0.9664], ["O", 0.3806, 0.3385, 0.7477], ["N", 0.9901, 0.6205, 0.9263], ["N", 0.7709, 0.6655, 0.6772], ["B", 0.1492, 0.2131, 0.7127], ["N", 0.5137, 0.4812, 0.9657], ["P", 0.2533, 0.4994, 0.944], ["O", 0.0122, 0.8579, 0.6554], ["B", 0.3692, 0.6095, 0.7768], ["O", 0.9048, 0.0158, 0.764], ["O", 0.7398, 0.8107, 0.7968], ["O", 0.0768, 0.4755, 0.8344], ["B", 0.4289, 0.6574, 0.8502], ["O", 0.6564, 0.988, 0.7841], ["P", 0.5199, 0.6645, 0.6225], ["P", 0.6717, 0.0961, 0.9442], ["O", 0.134, 0.8173, 0.9649], ["O", 0.1793, 0.5645, 0.6419], ["O", 0.2002, 0.8789, 0.7429], ["P", 0.9514, 0.9785, 0.9335], ["O", 0.522, 0.3286, 0.9228], ["N", 0.9831, 0.613, 0.6589], ["O", 0.1495, 0.0961, 0.7054], ["O", 0.2795, 0.3964, 0.6515], ["B", 0.4247, 0.2672, 0.7644], ["P", 0.5281, 0.8905, 0.7619], ["P", 0.8046, 0.5444, 0.7502], ["O", 0.4872, 0.5953, 0.7894], ["B", 0.6398, 0.5923, 0.6647], ["O", 0.3469, 0.5579, 0.7488], ["P", 0.0707, 0.6199, 0.6331], ["P", 0.9949, 0.7464, 0.9432], ["N", 0.3708, 0.2496, 0.6185], ["O", 0.644, 0.9841, 0.6518], ["O", 0.8026, 0.1432, 0.9656], ["O", 0.8602, 0.6877, 0.9657], ["O", 0.1436, 0.3591, 0.6093], ["O", 0.6611, 0.8175, 0.9667]]}, "definitions": "The barrier for holes is the channel's valence edge less the insulator's, and that for electrons is the insulator's conduction edge less the channel's. By our own rule, the glass's valence edge passes over one filled level for every 20 anions, which in oxides usually puts it 0.2 to 0.7 eV under the highest, and with nitrogen can put it further. Its conduction edge passes over up to as many empty levels that are spread over fewer than ten atoms.", "run_times": ["r²SCAN and HSE06 on the channel's crystal (8 atoms): 8 s on 16 vCPUs (Intel Xeon).", "melt, quench and vibrations of the glass with PET-MAD, 6 runs (108 atoms): 973 to 1,247 s each on 4 vCPUs (Intel Xeon).", "r²SCAN relaxation of the glass in the DFT code, 4 runs (108 atoms): 296 to 1,444 s each on 16 vCPUs (AMD EPYC, Intel Xeon).", "levels of the glass in the DFT code, once with HSE06 and twice with dielectric-dependent PBE0, 4 runs (108 atoms): 192 to 356 s each on 16 vCPUs (AMD EPYC, Intel Xeon).", "r²SCAN relaxation of the glass in the DFT code, with no result, 2 runs: 371 to 1,265 s each on 16 vCPUs (AMD EPYC).", "melt and quench of the insulator on the channel with PET-MAD, 10 runs (287 atoms): 872 to 4,203 s each on 16 vCPUs (AMD EPYC, Intel Xeon).", "r²SCAN relaxation of the stack in the DFT code, 10 runs (383 atoms): 335 to 662 s each on 16 vCPUs (Intel Xeon)."]}